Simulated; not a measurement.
{"formula": "LaPd3Zn9", "space_group": "C2/m", "property": "plasma frequency and Fermi velocity", "method": {"name": "r²SCAN", "program": "The DFT code and BoltzTraP2 26.3.1", "known_error": "In our tests on 28 metals, its plasma frequencies missed the measured ones by 13% in the median and were mostly too high, most of all in the magnets Fe and FeSn, at 1.7 and 2.6 times the measured."}, "notes": ["BoltzTraP2 interpolated the bands from 13057 irreducible k-points. The sums over the Fermi surface are at 300 K, without spin–orbit coupling. The plasma frequency is Drude's, unscreened. All electrons are taken to have one mean free path λ, which isn't calculated. Correlations that make electrons heavier are left out."], "values": {"plasma_frequency_eV": 4.41, "rms_fermi_velocity_1e5_m_per_s": 5.06, "resistivity_times_mean_free_path_1e-16_ohm_m2": 13.9, "lowest_plasma_frequency_eV": 4.12, "highest_plasma_frequency_eV": 4.66, "resistivity_times_mean_free_path_along_best_axis_1e-16_ohm_m2": 12.7, "resistivity_times_mean_free_path_along_worst_axis_1e-16_ohm_m2": 15.1}, "structure": {"cell": {"a": 5.259, "b": 12.62, "c": 6.768, "beta": 111.38}, "sites": [["La", "2a", 0, 0, 0], ["Pd", "2c", 0, 0, 0.5], ["Pd", "4e", 0.25, 0.25, 0], ["Zn", "2d", 0, 0.5, 0.5], ["Zn", "8j", 0.1056, 0.3869, 0.2247], ["Zn", "8j", 0.1583, 0.1791, 0.3491]], "relaxed_in": "r²SCAN", "starting_structure": "a calculated one from the Alexandria database"}, "ground_state": {"method": "r²SCAN", "program": "dft", "energy_above_hull_meV_per_atom": 68, "magnetic_order": "none"}, "notes_on_the_results": {"notes": ["The plasma frequency is 4.66 eV at 2° from c, 4.45 along b and 4.12 at 2° from the normal to the bc plane, with a root mean square of 4.41. On their own k-mesh, these sums have 0.47 states per eV and atom at the Fermi level.", "The resistivity times λ is 12.7 × 10⁻¹⁶ Ω m² at 9° from c, 14.2 along b and 15.1 at 9° from the normal to the bc plane, with a harmonic mean of 13.9."]}, "run_times": {"this_property": ["r²SCAN single point with band energies, 24 runs (13 atoms, 240 k-points): from 15 s (bands at 320 k-points) to 84 s (bands at 1,256 k-points) on 16 vCPUs, summing to 18 min.", "BoltzTraP2, band interpolation and Boltzmann transport, 4 runs (13 atoms, 6 bands): from 3 s (125 irreducible k-points) to 26 s (2,191 irreducible k-points) on 4 vCPUs (AMD EPYC), summing to 42 s.", "BoltzTraP2, band interpolation and Boltzmann transport, 2 runs (13 atoms, 6 bands): 1.8 min (6,280 irreducible k-points) and 7.6 min (13,057 irreducible k-points) on 32 vCPUs.", "Together these used 9.9 vCPU-hours."]}}